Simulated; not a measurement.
{"formula": "BaCoBr4", "space_group": "I4_1/amd", "property": "refractive index and optical absorption", "method": {"name": "r²SCAN+U+rVV10 by independent particles, moved to HSE06's gap, without excitons, local fields, phonons or spin–orbit coupling", "program": "dft", "known_error": "We have no test on magnets, and in our tests on 54 other crystals with direct gaps over 1.2 eV, it missed the refractive index measured below the gap by 3% on average."}, "notes": ["In a magnet one shift for all transitions is crude, and those within an ion's own shell, which colour many such crystals, are missing.", "The onsets share the error of HSE06's gap. In our tests on 44 magnetic insulators of 3d metals, HSE06 missed the measured gap, mostly an edge of absorption, by 0.7 eV on average, and was usually too wide.", "Coordinates of k are in the reciprocal axes of the conventional cell.", "The remaining notes are on the crystal's structure and ground state.", "In our tests on five chlorides and bromides, the gap in r²SCAN with a U was up to 1.5 eV too narrow.", "r²SCAN+U+rVV10 can choose the wrong magnetic order, or give one to a crystal that really has none."], "structure": {"origin_choice": 2, "cell": {"a": 10.104, "c": 8.616}, "sites": [["Ba", "4a", 0, 0.75, 0.125], ["Co", "4b", 0, 0.25, 0.375], ["Br", "16h", 0, 0.0662, 0.1973]], "relaxed_in": "r²SCAN+U+rVV10 (U = 2.3 eV on Co)", "starting_structure": "a calculated one from the Alexandria database"}, "values": {"refractive_index_at_long_wavelengths": 1.75, "electronic_permittivity": 3.07, "refractive_index_at_589_nm": 1.79, "refractive_index_at_589_nm_by_polarisation": {"across c": 1.77, "along c": 1.82}, "birefringence_at_long_wavelengths": 0.043, "birefringence_at_589_nm": 0.047, "abbe_number": 29, "onset_of_direct_absorption_at_1_per_μm_eV": 4.36, "onset_above_band_gap_eV": 0.04, "onset_of_direct_absorption_at_10_per_μm_eV": 4.44, "direct_absorption_at_589_nm_per_μm": 0, "efficiency_of_an_ideal_solar_cell_0.5_μm_thick_by_direct_absorption_percent": 0.0}, "ground_state": {"method": "r²SCAN+U+rVV10", "program": "dft", "energy_above_hull_meV_per_atom": 72, "magnetic_order": "antiferromagnetic"}, "notes_on_the_results": {"notes": ["Every transition is moved up by 0.95 eV, which makes the least direct gap 4.36 eV, as in HSE06. The band gap in HSE06 is 4.32 eV, and without phonons nothing is absorbed between the two.", "The transition across r²SCAN+U+rVV10's least direct gap, at the zone-boundary point k = (0.5, 0.5, 0.5), is forbidden or nearly so: its Kane energy 2|p|²/m is under 0.01 eV. The first transition at that point whose mean Kane energy is 1 eV or more lies 2.97 eV higher. But absorption is strong just above that gap, so the transition across the least direct gap doesn't describe the edge.", "The polarisations' onsets lie close together: their spread, from where one reaches 1 per μm to where all do, is 0.03 eV.", "Up to 11 eV, the mean ε₂, smoothed by 0.1 eV, has peaks of 1.2 at 4.8 eV, 4.4 at 7.6 eV, 4.8 at 8.3 eV and 3.7 at 10.5 eV."]}, "run_times": {"this_property": ["HSE06 single point with band energies (12 atoms, 3×3×3 k-mesh, bands at 5 k-points, spin-polarised): 36 s on 16 vCPUs (AMD EPYC).", "r²SCAN+U+rVV10 single point with independent-particle optics (12 atoms, 5×5×5 k-mesh, 150 bands, k·p interpolation between the k-points, spin-polarised): 70 s on 16 vCPUs (Intel Xeon).", "r²SCAN+U+rVV10 single point with independent-particle optics (12 atoms, 5×5×5 k-mesh, 1 k-point for the optics, 50 empty bands, spin-polarised): 55 s on 16 vCPUs (Intel Xeon).", "Together these used 43 vCPU-minutes."]}}